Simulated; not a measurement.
{"formula": "Ti2Cr", "space_group": "I4/mmm", "property": "electric field gradients and quadrupole couplings", "method": {"name": "r²SCAN", "program": "dft", "known_error": "In our tests on 74 crystals, none a known magnet or with a U, 83 quadrupole couplings lay typically 10% from the measured ones, but small ones can be far off, and in four salts with nearly degenerate d orbitals Fe's Mössbauer splittings were mostly 1.6 to 3 times too large."}, "notes": ["The gradients are for atoms at rest. Vzz is the tensor's principal value of largest size. A coupling is the size of eQVzz/h, for the isotope's tabulated quadrupole moment Q (Stone, IAEA, INDC(NDS)-0833, 2021).", "The gradients are those of the magnetic state, whose order, uneven filling of the orbitals or slight distortion can give a site a gradient or an asymmetry that the structure's symmetry forbids. Where it makes a site's atoms differ, the largest is given. An NQR line leaves out the hyperfine field of that order, which would split it.", "The remaining notes are on the crystal's structure and ground state.", "r²SCAN puts the magnetic metals Cr, Fe and Co too low in energy beside many of their compounds, so one that has been made can seem unstable, most of all where that element is among its competing phases.", "r²SCAN can give a metal moments that are too large, or that the real one lacks, and can choose the wrong order.", "r²SCAN's large moments on Cr made several metals' volumes over 5% too large in our tests."], "caution": "Some of these results are doubtful; see the notes after them.", "structure": {"cell": {"a": 3.16, "c": 9.866}, "sites": [["Ti", "4e", 0, 0, 0.3339], ["Cr", "2a", 0, 0, 0]], "relaxed_in": "r²SCAN", "starting_structure": "a calculated one from the Open Quantum Materials Database"}, "values": {"sites": {"Ti": {"Vzz_1e21_V_per_m2": 0.93, "asymmetry": 0.55, "Vzz_axis": "along c", "isotope": "49Ti", "quadrupole_coupling_size_MHz": 5.53, "highest_NQR_line_MHz": 1.15}, "Cr": {"Vzz_1e21_V_per_m2": 0.36, "asymmetry": 0.08, "isotope": "53Cr", "quadrupole_coupling_size_MHz": 1.3, "highest_NQR_line_MHz": 0.651}}}, "ground_state": {"method": "r²SCAN", "program": "dft", "energy_above_hull_meV_per_atom": 64, "magnetic_order": "antiferromagnetic"}, "notes_on_the_results": {"notes": ["At Cr, a coarser mesh of k-points may change the gradient by up to a quarter, or by 0.04 × 10²¹ V/m² where it is small.", "The remaining notes are on the crystal's structure and ground state.", "In its magnetic order, a distortion strains the crystal by up to 0.9%, which is averaged out in the structure that is given."]}, "run_times": {"this_property": ["r²SCAN single point with electric field gradients, 2 runs (6 atoms, spin-polarised): 39 s (1,890 k-points) and 57 s (4,200 k-points) on 16 vCPUs (Intel Xeon)."]}}